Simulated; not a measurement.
{"formula": "Sc11Si10", "space_group": "I4/mmm", "property": "surface energy and work function", "of": {"face": "(1 0 1)", "terminations": ["Sc, with Sc at 0.49 Å, Si at 0.74 Å and 2 Si at 0.86 Å beneath it as cut", "Si, with 4 Sc at 0.55 Å beneath it as cut"]}, "method": {"name": "r²SCAN on a slab", "program": "dft", "known_error": "In our r²SCAN tests, work functions were 0.2 eV too low on average and up to 0.7 (37 faces of 16 crystals), and five elements' mean surface energies within 21% of measurement; compounds' are untested."}, "notes": ["The surface stress is rough: in our test on one face of a metal, it went from 0.8 to 1.9 N/m with the mesh and the thickness.", "The slab's two sides differ, so its energy and stress are their means, and any pair of numbers is in the order of the terminations.", "The slab is bare and stoichiometric. A learned potential (PET-OMat) chose its cut and starting positions, from which r²SCAN relaxed it, with its middle held. A reconstruction may have been missed, and no other thickness was tried."], "caution": "Some of these results are doubtful; see the notes after them.", "values": {"mean_surface_energy_J_per_m2": 1.5, "work_function_eV": [2.77, 3.66], "mean_tensile_surface_stress_averaged_over_directions_N_per_m": 1.1, "outer_atoms_move_out_from_slab_middle_A": [{"Sc": -0.16}, {"Si": -0.24}]}, "structure": {"cell": {"a": 10.12, "c": 15.104}, "sites": [["Sc", "4e", 0, 0, 0.3371], ["Sc", "8h", 0.1812, 0.1812, 0], ["Sc", "16n", 0, 0.2517, 0.1883], ["Sc", "16n", 0, 0.3236, 0.3972], ["Si", "4d", 0, 0.5, 0.25], ["Si", "4e", 0, 0, 0.109], ["Si", "8h", 0.3813, 0.3813, 0], ["Si", "8i", 0.3667, 0, 0], ["Si", "16m", 0.2086, 0.2086, 0.3186]], "relaxed_in": "r²SCAN", "starting_structure": "a guess, made by putting other elements into another crystal's structure, and relaxing or resizing it with learned potentials", "slab": {"atoms": 84, "thickness_A": 16.8, "surface_cell": {"a": 10.12, "b": 10.4, "gamma": 119.1}}}, "ground_state": {"method": "r²SCAN", "program": "dft", "energy_above_hull_meV_per_atom": 51, "magnetic_order": "none"}, "notes_on_the_results": {"notes": ["Relaxing forms new Si–Si bonds of 2.67 Å.", "It moves Si atoms by up to 1.1 Å, so the values are of a face that has rearranged, and may no longer end as it was cut.", "The cut breaks 26.1 Sc–Si (2.62 to 3.16 Å) and 23.9 Sc–Sc (3.11 to 3.60 Å) bonds per nm², besides 1.1 Sc–Si (3.45 Å) contacts, for the two new faces together.", "Another cut of this face gives 1.43 J/m², as the mean of its two sides."]}, "run_times": {"this_property": ["The learned potential PET-OMat, first guess at the structure, which DFT may not use (42 atoms): 9 s on 4 vCPUs (AMD EPYC).", "The learned potential PET-OMat, screening and relaxations of candidate slabs, 5 runs: from 58 s (at most 112 atoms, 1 face) to 4.9 min (at most 200 atoms, 8 faces) on 16 vCPUs, summing to 10 min.", "r²SCAN relaxation in a fixed cell, 6 runs (84 atoms, 16 k-points, cell with vacuum): from 79 s (7 steps) to 2.9 min (6 steps) on 16 vCPUs, summing to 12 min.", "r²SCAN single point, 9 runs: from 56 s (42 atoms, 324 k-points) to 3.0 min (84 atoms, 36 k-points, cell with vacuum) on 16 vCPUs, summing to 16 min.", "Together these used 10 vCPU-hours.", "These runs were for 6 cuts of its faces together."]}}